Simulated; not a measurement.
{"formula": "Cu3V4O12", "space_group": "Cm", "property": "magnetic moments under pressure", "method": {"name": "r²SCAN+U (U = 1 eV on V), from cells of slightly less and more volume with the shape and atoms relaxed, at 0 K", "program": "dft", "known_error": "In our tests of r²SCAN on three strongly magnetic metals, the net moment's fall with pressure was within 12% of the measured one in two of them, but three times too small in YFe₂, and in 29 crystals whose d ln m/d ln V was 1 or more, another meta-GGA found no magnetic order in half, and typically differed by a factor of two in the rest."}, "notes": ["The remaining notes are on the crystal's structure and ground state.", "r²SCAN binds monovalent Cu in oxides too weakly against divalent Cu and the metal, by about 0.1 eV for each Cu atom in our test against measurement. So it makes Cu₂O unstable against CuO and Cu, though the real one is stable.", "r²SCAN+U can choose the wrong magnetic order, or give one to a crystal that really has none."], "caution": "Some of these results are doubtful; see the notes after them.", "values": {"log_moment_slope_with_log_volume": -2.1, "hydrostatic_bulk_modulus_GPa": 159}, "structure": {"cell": {"a": 10.259, "b": 7.142, "c": 7.27, "beta": 134.84}, "sites": [["Cu", "2a", 0, 0, 0], ["Cu", "2a", 0.0019, 0, 0.4879], ["Cu", "2a", 0.4872, 0, 0.9835], ["V", "4b", 0.228, 0.2514, 0.9643], ["V", "4b", 0.2381, 0.2598, 0.4654], ["O", "2a", 0.1954, 0, 0.386], ["O", "2a", 0.1961, 0, 0.0091], ["O", "2a", 0.8081, 0, 0.6206], ["O", "2a", 0.8087, 0, 0.9977], ["O", "4b", 0.0056, 0.313, 0.8091], ["O", "4b", 0.007, 0.3136, 0.1994], ["O", "4b", 0.1898, 0.1947, 0.6946], ["O", "4b", 0.3142, 0.3056, 0.3166]], "relaxed_in": "r²SCAN+U (U = 1 eV on V)", "starting_structure": "a calculated one from the Materials Project"}, "ground_state": {"method": "r²SCAN+U", "program": "dft", "energy_above_hull_meV_per_atom": 51, "magnetic_order": "ferromagnetic"}, "notes_on_the_results": {"notes": ["With 2% less and more volume (steps of 0.02 in ln V), and the shape and atoms relaxed, in the same magnetic order, the pressure changes by +3.42 and −2.95 GPa, which is a bulk modulus of 159 GPa. Each 1% of volume changes a by 0.39%, b by 0.16% and c by 0.43%, and the angles too.", "The integral of the spin density's size, which is 0.18 μB per atom, changes by +4.05% when squeezed and by −4.36% when stretched, so d ln m/d ln V is −2.10. The net moment doesn't change.", "Its elastic constants didn't settle whether the structure is mechanically stable, and these results are for it with its symmetry kept.", "The remaining notes are on the crystal's structure and ground state.", "The crystal's relaxation began in space group Im-3 with 19 atoms in the primitive cell, and didn't keep that symmetry.", "The crystal comes out as a metal with its U, which suits insulators: a U favours moments, and an order of charges or orbitals that would open a gap can be missed."]}, "run_times": {"this_property": ["r²SCAN+U relaxation in a fixed cell, 7 runs (19 atoms, 500 k-points, spin-polarised): from 1.7 min (2 steps) to 4.2 min (6 steps) on 16 vCPUs (AMD EPYC), summing to 21 min."]}}